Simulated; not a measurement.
{"formula": "LaMn3Ti4O12", "space_group": "Im-3", "property": "magnetocrystalline anisotropy and orbital moments", "method": {"name": "r²SCAN with spin–orbit coupling, by second variation with a local stand-in for r²SCAN's exchange–correlation kernel in the spins' response", "program": "dft", "known_error": "On 20 ferromagnetic metals in our tests, given their measured structures and orders, it had the measured easy direction for 15 and the anisotropy constant within a factor of two for 10, but another order can reverse its sign."}, "notes": ["These values belong to the calculated collinear order, which may well not be the real one, and another order would have others.", "The finest k-mesh has 216 points, with 125 empty bands and a smearing of 0.1 eV.", "By its cubic symmetry the crystal has no anisotropy of second order.", "The remaining notes are on the crystal's structure and ground state.", "r²SCAN+U can choose the wrong magnetic order, or give one to a crystal that really has none."], "caution": "The crystal's structure or ground state is in some doubt; see the notes after the results.", "values": {"anisotropy_constant_MJ_per_m3": null}, "structure": {"cell": {"a": 7.589}, "sites": [["La", "2a", 0, 0, 0], ["Mn", "6b", 0, 0.5, 0.5], ["Ti", "8c", 0.25, 0.25, 0.25], ["O", "24g", 0, 0.1896, 0.2951]], "relaxed_in": "r²SCAN+U (U = 1.7 eV on Mn and 1.4 eV on Ti)", "starting_structure": "a calculated one from the Materials Project"}, "ground_state": {"method": "r²SCAN+U", "program": "dft", "energy_above_hull_meV_per_atom": 31, "magnetic_order": "ferromagnetic", "kind_of_order_is_decided_in_this_method": false}, "notes_on_the_results": {"notes": ["None of the figures below is given as a value, since it is an oxide or a halide that comes out as a metal, which is often false and then spoils the anisotropy.", "Spin–orbit coupling is added to the collinear state by second variation. In r²SCAN the spin moments within atomic spheres are Mn 4.12, Ti 0.11, O 0.03 μB. This calculation leaves out the U, so its moments and gap differ from the ground state's. The net spin moment gives μ₀M = 0.81 T.", "Orbital moments within atomic spheres, in second variation, with the spins along a, and positive where parallel to the atom's spin: Ti −0.003 μB.", "The remaining notes are on the crystal's structure and ground state.", "The lowest calculated mixture of competing phases rests on the fitted energy of Mn, with which that metal's compounds are usually off by 0.1 eV for each of its atoms, and seldom by over 0.3. Alloys and other metal-rich compounds of Mn are left out in r²SCAN+U, and one of them might lower the mixture.", "The magnetic order is undecided, since the lowest states are too close to rank with confidence.", "The ground state's Fermi level lies about 0.8 eV above a gap of about 0.8 eV, with 1 electron between them for every 20 atoms.", "The crystal comes out as a metal with its U, which suits insulators: a U favours moments, and an order of charges or orbitals that would open a gap can be missed."]}, "run_times": {"this_property": ["r²SCAN single point with force-theorem magnetic anisotropy (20 atoms, 6×6×6 k-mesh, spin-polarised): 37 s on 16 vCPUs (AMD EPYC)."]}}